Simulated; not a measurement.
{"formula": "Ag2Cr2GeS6", "space_group": "C2/m", "property": "relaxed structure and formation energy", "method": {"name": "r²SCAN", "program": "dft", "known_error": "On compounds other than oxides and halides in our tests, it missed measured formation enthalpies by 0.06 eV per atom and volumes by 1.6% on average. Its competing phases and elements may have used any of our builds. Put on one zero, their energies agreed within 0.13 meV per atom in nine of ten, but about one magnetic run in fifty ended in another state."}, "notes": ["A learned potential took the relaxation's first steps, and DFT finished it. No distortion of lower symmetry was looked for, except any that an order of spins or orbitals brings, so the crystal may be unstable against one.", "The hull is built from a list of measured and predicted phases of these elements, in the same method. Most of those were relaxed by a learned potential and then loosely by DFT, which in a few left the potential's cell as it was.", "In our tests the cohesive energies of 22 transition metals missed by 0.4 eV per atom on average, and a compound carries its elements' errors in proportion.", "A label such as S1 counts that element's sites, in the structure's order.", "Our list of phases has no other structure of this formula, so none was compared.", "Its gap is called direct or indirect in the zone of the magnetic cell, which is twice as large as the crystal's primitive cell and folds its bands.", "r²SCAN can choose the wrong magnetic order, or give one to a crystal that really has none."], "caution": "Some of these results are doubtful; see the notes after them.", "values": {"formation_energy_eV_per_atom": -0.613, "energy_above_hull_meV_per_atom": 38, "cohesive_energy_eV_per_atom": 3.73, "band_gap_eV": 1.47, "gap_is_direct": false, "least_direct_gap_eV": 1.59, "density_g_per_cm3": 4.26, "volume_Å3_per_atom": 20.72, "magnetic_order": "antiferromagnetic", "kind_of_order_is_decided_in_this_method": true, "net_moment_μB_per_formula_unit": 0.0, "dimensions_of_bonding": 3, "is_polar": false, "nearest_neighbours_Å": {"Ag–S": 2.36, "Cr–S": 2.38, "Ge–S": 2.39}, "neighbours": {"Ag": "2 S at 2.36 Å (176° apart)", "Cr": "6 S (2 at 2.38, 2 at 2.40 and 2 at 2.43 Å) [CrS₆ octahedron, angles 84 to 96°]", "Ge": "6 S (2 at 2.39 and 4 at 2.40 Å) [GeS₆ octahedron, angles 86 to 94°]", "S1": "2 Cr at 2.38 Å and 1 Ge at 2.39 Å", "S2": "1 Ag at 2.36 Å, 2 Cr at 2.40 and 2.43 Å and 1 Ge at 2.40 Å"}, "shortest_distances_of_other_pairs_Å": {"Cr–Cr": 3.32, "Ag–Ag": 3.34, "Cr–Ge": 3.47}, "lowest_mixture_of_other_formulas": [{"formula": "AgCrS2", "space_group": "R-3m", "share_of_atoms": 0.727, "formation_energy_eV_per_atom": -0.744, "structure_is_by_analogy": true}, {"formula": "GeS2", "space_group": "P2_1/c", "share_of_atoms": 0.273, "formation_energy_eV_per_atom": -0.402, "structure_is_from": "the Materials Project"}], "energy_above_that_mixture_meV_per_atom": 38}, "structure": {"cell": {"a": 6.087, "b": 10.418, "c": 7.274, "beta": 98.67}, "sites": [["Ag", "4g", 0, 0.1601, 0], ["Cr", "4h", 0, 0.3409, 0.5], ["Ge", "2c", 0, 0, 0.5], ["S", "4i", 0.3583, 0, 0.6863], ["S", "8j", 0.1359, 0.1687, 0.3215]], "relaxed_in": "r²SCAN", "before_relaxation": {"source": "a calculated one from the Alexandria database", "space_group": "C2/m", "cell": {"a": 6.102, "b": 10.597, "c": 7.539, "beta": 104.05}, "sites": [["Ag", "4g", 0, 0.1636, 0], ["Cr", "4h", 0, 0.3392, 0.5], ["Ge", "2c", 0, 0, 0.5], ["S", "4i", 0.3844, 0, 0.6776], ["S", "8j", 0.1159, 0.1696, 0.3244]]}}, "notes_on_the_results": {"notes": ["Through its 6 S, Cr shares edges with 3 Cr and 3 Ge. Through its 6 S, Ge shares edges with 6 Cr. That count leaves out Ag.", "The formation energy is relative to fcc Ag, antiferromagnetic bcc Cr, diamond Ge and orthorhombic S₈.", "The AgCrS₂ in the mixture lies 14 meV per atom below a measured form, which is in space group R3m (COD 1534298).", "Without a U, the gap in r²SCAN of a compound with moments on an open d shell can be several times too narrow."]}, "run_times": {"relaxation_and_ground_state": ["The learned potential PET-OMat, first guess at the structure, which DFT may not use (11 atoms): 8 s on 4 vCPUs (AMD EPYC).", "r²SCAN single point, 6 runs (11 atoms): from 10 s (80 k-points, light settings) to 28 s (96 k-points, spin-polarised, light settings) on 4 vCPUs (AMD EPYC), summing to 2.0 min.", "r²SCAN single point, 13 runs (spin-polarised): from 9 s (11 atoms, 180 k-points) to 17 s (22 atoms, 80 k-points) on 16 vCPUs (AMD EPYC), summing to 2.8 min.", "r²SCAN relaxation, 2 runs (spin-polarised, 7 steps): 22 s (11 atoms, 80 k-points) and 24 s (22 atoms, 30 k-points) on 16 vCPUs (AMD EPYC).", "r²SCAN single point with band energies, 3 runs (22 atoms, 80 k-points, spin-polarised): from 24 s (bands at 22 k-points) to 48 s (bands at 77 k-points) on 16 vCPUs (AMD EPYC), summing to 1.7 min.", "Together these used 93 vCPU-minutes."]}}